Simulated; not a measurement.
{"material": "amorphous Zr₆₂Ta₂₄Hf₁₄ oxide", "nominal_atomic_percent": {"Hf": 4.49, "O": 67.95, "Ta": 7.69, "Zr": 19.87}, "how_its_cells_were_made": "The learned potential PET-MAD-S 1.6 cooled 6 melts of about 102 atoms (starting temperature 3900 to 4500 K) at 85 to 98 K/ps, with its pressure corrected to DFT's, to 45% of their starting temperature, and then to 300 K in a few ps. VASP, in r²SCAN+rVV10 without spin, then relaxed each glass's atoms and volume at 0 K. Springs kept the hot anions from pairing. So fast a quench leaves more disorder than a real glass has, and the composition may really crystallise or unmix.", "cell": "Number 3 of 6. One cell's values scatter about the glass's.", "atoms_in_the_cell": {"Hf": 4, "O": 68, "Ta": 8, "Zr": 20}, "structure": {"method": "A learned potential's quench, last relaxed in r²SCAN+rVV10 by our DFT code.", "cubic_cell_side_angstrom": 10.92, "positions_angstrom": {"Hf": [[0.39, 4.99, 4.33], [1.77, 3.6, 6.94], [2.58, 8.13, 1.62], [0.98, 10.14, 3.71]], "O": [[9.7, 0.07, 0.63], [5.5, 10.69, 1.62], [3.79, 3.06, 3.35], [4.27, 5.76, 3.63], [0.37, 8.96, 7.23], [7.59, 4.95, 1.64], [4.59, 7.69, 1.88], [8.86, 2.42, 2.13], [8.14, 2.77, 5.0], [1.39, 1.66, 10.83], [5.33, 9.3, 9.43], [4.97, 4.95, 1.15], [2.89, 2.35, 5.56], [5.68, 2.71, 5.98], [7.12, 7.76, 1.55], [4.05, 6.8, 8.95], [7.1, 6.85, 4.08], [0.21, 1.07, 3.87], [7.36, 1.42, 8.31], [9.14, 7.99, 10.22], [7.16, 10.64, 10.57], [5.54, 10.86, 6.73], [4.83, 0.35, 4.27], [8.35, 0.32, 5.62], [1.7, 9.93, 9.7], [4.23, 1.4, 9.42], [2.42, 7.28, 6.6], [1.97, 7.26, 10.73], [1.94, 1.86, 8.11], [0.52, 3.07, 5.25], [0.26, 6.6, 8.64], [3.25, 9.9, 7.65], [2.58, 0.75, 2.91], [6.24, 4.33, 3.72], [9.8, 2.61, 7.43], [2.58, 8.77, 3.64], [0.7, 6.95, 4.74], [9.64, 7.39, 2.3], [3.56, 2.54, 0.89], [2.44, 4.89, 4.99], [2.15, 4.48, 0.3], [7.34, 6.01, 10.16], [7.58, 8.85, 5.37], [1.67, 4.21, 8.93], [0.37, 5.12, 6.48], [8.3, 9.32, 8.05], [9.44, 7.36, 6.59], [8.81, 5.0, 8.05], [4.69, 8.24, 5.3], [2.08, 6.34, 2.51], [6.69, 7.06, 7.58], [3.66, 4.26, 7.14], [7.94, 10.23, 2.63], [10.64, 0.27, 6.57], [8.38, 3.18, 10.29], [1.31, 3.69, 2.89], [10.55, 0.04, 9.21], [6.61, 1.77, 3.17], [10.41, 5.47, 0.12], [10.16, 9.31, 4.33], [3.63, 9.24, 0.28], [5.37, 5.72, 6.01], [4.38, 4.07, 9.75], [9.43, 4.74, 3.76], [1.98, 10.62, 5.48], [6.21, 2.26, 0.77], [6.5, 3.98, 8.62], [1.12, 9.74, 1.6]], "Ta": [[1.07, 5.68, 10.14], [1.89, 2.19, 3.95], [7.97, 3.62, 3.28], [0.51, 7.07, 6.77], [8.29, 3.17, 8.47], [0.63, 0.03, 0.04], [6.34, 7.42, 5.74], [2.97, 2.79, 9.98]], "Zr": [[2.86, 6.93, 4.64], [5.74, 0.32, 8.72], [6.54, 1.16, 5.21], [3.92, 10.15, 5.63], [1.33, 10.83, 7.75], [3.35, 8.63, 9.27], [8.52, 6.85, 8.48], [4.5, 4.02, 5.12], [8.77, 6.49, 0.77], [9.82, 1.79, 5.61], [8.42, 8.51, 3.35], [5.66, 9.06, 0.61], [7.74, 0.9, 1.45], [5.93, 6.14, 2.48], [4.68, 1.44, 2.28], [6.39, 4.06, 10.78], [5.03, 5.34, 8.1], [3.12, 4.56, 2.04], [9.38, 9.55, 6.34], [8.88, 9.95, 9.81]]}}, "density": {"method": "The volume that VASP's r²SCAN+rVV10 gave after the learned potential's quench.", "known_error": "It was 4% from the measured density (root mean square) in 45 oxide glasses and dense films.", "g_per_cm3": 6.47}, "thermal_conductivity": {"method": "Calculated by the harmonic theory of Allen and Feldman, in r²SCAN+rVV10 without spin, by our plane-wave PAW DFT code. That relaxed the cell's atoms again at its volume, to 0.003 eV/Å, and found its force constants by perturbation theory, at 500 eV and Γ. They were interpolated to 4×4×4 wavevectors, with the long-ranged forces of the Born charges. A mode's diffusivity sums its couplings to the others by the heat flux, and we gave that sum's delta function a Gaussian's standard deviation of 1.1 meV, which is four spacings of the lower half of the modes. The modes have Bose–Einstein statistics, and the structure is frozen at every temperature. Anharmonicity, the long free paths of sound waves, any electrons' heat and a film's interfaces are left out.", "known_error": "It usually reads low, and it failed its check on films. For about 55 bulk oxide glasses at room temperature, it gave a median 0.8 of the measured value, and 0.65 to 1.1 for eight in ten. About a quarter of those were measured as diffusivities, which we multiplied by our own heat capacities. For 19 oxide and nitride films the median was 0.8 too, but that range was 0.5 to 1.6, and it predicted the changes between one laboratory's films no better than assuming none. In–Zn and In–Ga–Zn oxides read 0.45 to 0.75, and no oxide of Hf or Zr could be checked. Other temperatures are nearly unchecked, and the cold values can be much lower still, as Si₃N₄'s was at 100 K.", "cautions": ["Some of these results are doubtful; see the notes after them."], "at_300_k_w_per_m_k": 0.862, "along_x_y_and_z_at_300_k_w_per_m_k": [0.793, 0.871, 0.923], "by_temperature_w_per_m_k": {"100 K": 0.428, "150 K": 0.592, "200 K": 0.713, "250 K": 0.8, "300 K": 0.862, "400 K": 0.942, "500 K": 0.987, "600 K": 1.01}, "notes_on_the_results": {"cautions": ["In this cell, some interpolated modes away from Γ are imaginary, and are left out."]}}, "dielectric_response": {"method": "Perturbation theory in r²SCAN+rVV10 by our DFT code, on a shifted 2×2×2 mesh, with the ions' part from the harmonic modes at Γ. One soft mode can dominate that part in a cell.", "known_error": "These weren't themselves checked against measurements. In 356 oxide cells both constants were a median 2% above those of a method in VASP, whose static constant erred by about 25% against measured oxides. That one was 1.6 to 1.8 times too high for five of nine films with much La or Zr, and only 0.4 to 0.6 of the four highest measured constants, those of Nb₂O₅, SrTa₂O₆, LaLuO₃ and a bismuth borate.", "electronic_dielectric_constant": 4.47, "static_dielectric_constant": 21.3, "mean_born_charges_e": {"Hf": 5.15, "O": -2.52, "Ta": 5.93, "Zr": 5.17}}, "run_times": ["r²SCAN+rVV10 relaxation, perturbation theory with a field and Allen–Feldman sums in our DFT code (100 atoms): 696 s on 16 vCPUs (AMD EPYC)."]}